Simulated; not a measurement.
{"formula": "CaCuP2O7", "space_group": "P2_1/c", "property": "vacancy", "of": {"defect": "Ca vacancy", "charge": 0}, "method": {"name": "r²SCAN supercell, relaxed in a fixed cell", "program": "dft", "known_error": "In 25 pure metals the vacancy's energy was 0.3 eV from the measured one on average and up to 1.1 eV off, and five vacancies other than O's in compounds with a gap were 0.2 to 1.1 eV too low; no alloy or metallic compound was checked, and of magnetic compounds only two oxides, whose O vacancies were 0.3 and 0.9 eV too high."}, "notes": ["It is in an antiferromagnetic supercell of 88 atoms that repeats every 9.6 Å.", "In the compound the chemical potential of Ca is at most its element's, and wherever it is lower, the vacancy costs less by as much.", "Only the neutral defect was calculated, though in a crystal with a gap a charged one may cost less.", "The remaining notes are on the crystal's structure and ground state.", "r²SCAN can choose the wrong magnetic order, or give one to a crystal that really has none."], "caution": "Some of these results are doubtful; see the notes after them.", "structure": {"cell": {"a": 5.233, "b": 8.035, "c": 13.256, "beta": 111.72}, "sites": [["Ca", "4e", 0.0126, 0.1786, 0.2242], ["Cu", "4e", 0.3163, 0.64, 0.6109], ["P", "4e", 0.3265, 0.2011, 0.0148], ["P", "4e", 0.4108, 0.0277, 0.6643], ["O", "4e", 0.1158, 0.1851, 0.9018], ["O", "4e", 0.1782, 0.0434, 0.7054], ["O", "4e", 0.2517, 0.1021, 0.0995], ["O", "4e", 0.3108, 0.1059, 0.5455], ["O", "4e", 0.3303, 0.6229, 0.7657], ["O", "4e", 0.3738, 0.6653, 0.4716], ["O", "4e", 0.498, 0.6496, 0.1547]], "relaxed_in": "r²SCAN", "starting_structure": "a measured one from the Crystallography Open Database"}, "values": {"formation_energy_with_its_atom_put_in_its_element_eV": 10.73, "the_same_with_no_atom_moved_eV": 11.67, "element_as": "fcc Ca (space group Fm-3m)", "change_of_net_moment_muB": 0.1}, "ground_state": {"method": "r²SCAN", "program": "dft", "energy_above_hull_meV_per_atom": 0, "magnetic_order": "antiferromagnetic"}, "notes_on_the_results": {"notes": ["Those differ slightly, which adds to the error of any difference between the runs, and can by itself fail a check.", "Relaxing moves the nearest atoms: 8 O by 0.06 to 0.22 Å outwards.", "The crystal's gap in r²SCAN is 1.57 eV, and the vacancy leaves 2.0 empty states in it, about 1.2 eV above the valence band, and 2.0 holes in the valence band or near it. Further empty levels lie down to about 0.2 eV under the conduction band. Electrons or holes crowd the band of so small a cell, and an estimate of that, 0.12 eV, has been taken off the energy. Even so, the vacancy's energy can lie 0.5 eV from a lone one's.", "Many real oxides, nitrides and halides trap a hole on one or two anions beside a cation's vacancy, and a functional without exact exchange tends to spread it. So such a vacancy's empty levels may lie much deeper in the gap, and nothing here shows that it is a shallow acceptor.", "A learned potential (PET-OMat) gave DFT its first guess, and found no other low minimum by pushing the atoms around this vacancy. Four further starting structures for DFT had a new bond between two of the vacancy's anions. Those gave no clearly lower form. Also relaxed: the same site from a starting structure with bonded anions, 0.05 eV higher (its largest move is O's 0.24 Å); the same site from a starting structure with bonded anions, 0.18 eV higher (its largest move is O's 0.23 Å).", "The remaining notes are on the crystal's structure and ground state.", "Learned potentials relaxed some other structures of this formula and put them higher, and DFT didn't calculate them, so one may still be lower.", "Without a U, the gap in r²SCAN of a compound with moments on an open d shell can be several times too narrow."]}, "run_times": {"this_property": ["The learned potential PET-OMat, relaxations of a supercell with a vacancy (87 atoms, 1 defect position): 3.3 min on 16 vCPUs (AMD EPYC).", "r²SCAN relaxation in a fixed cell, 5 runs (8 k-points, spin-polarised): from 72 s (87 atoms, 6 steps) to 3.6 min (87 atoms, 15 steps) on 16 vCPUs, summing to 11 min.", "r²SCAN single point, 11 runs (spin-polarised): from 19 s (44 atoms, 16 k-points) to 2.1 min (87 atoms, 18 k-points) on 16 vCPUs (AMD EPYC), summing to 12 min.", "r²SCAN relaxation in a fixed cell (87 atoms, 8 k-points, spin-polarised, 15 steps): 34 min on 16 vCPUs (AMD EPYC).", "Together these used 16 vCPU-hours.", "Its runs, timed or not, include those on the perfect crystal, but not any shared ones behind its element's energy."]}}